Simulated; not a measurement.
{"formula": "EuPdIn", "space_group": "Pnma", "property": "a calculation that gave no result", "of": {"calculation": "the Boltzmann equation for a magnet"}, "method": {"name": "An attempt at harmonic phonons and their coupling to each spin's electrons by linear response in PBEsol, without spin–orbit coupling, and then at the Boltzmann equation", "program": "dft"}, "notes": ["The remaining notes are on the crystal's structure and ground state.", "r²SCAN puts Eu's filled 4f levels too high, which narrows the gap of a compound of divalent Eu or closes it, and its volume can be 5% too small.", "r²SCAN can choose the wrong magnetic order in a metal."], "structure": {"cell": {"a": 7.431, "b": 4.494, "c": 8.498}, "sites": [["Eu", "4c", 0.0364, 0.25, 0.1789], ["Pd", "4c", 0.2693, 0.25, 0.8763], ["In", "4c", 0.1443, 0.25, 0.5629]], "relaxed_in": "r²SCAN", "starting_structure": "a calculated one from the Materials Project"}, "ground_state": {"method": "r²SCAN", "program": "dft", "energy_above_hull_meV_per_atom": 0, "magnetic_order": "antiferromagnetic"}, "notes_on_the_results": {"notes": ["It was stopped before it finished."]}, "run_times": {"this_calculation": ["PBEsol single point (24 atoms, 3×3×3 k-mesh, spin-polarised): 44 s on 4 vCPUs (Intel Xeon).", "PBEsol single point (24 atoms, 160 k-points, spin-polarised): 66 s on 16 vCPUs (Intel Xeon).", "PBEsol relaxation (24 atoms, 72 k-points, spin-polarised, 6 steps): 68 s on 16 vCPUs (Intel Xeon).", "PBEsol DFPT electron–phonon coupling with its ground state and Boltzmann resistivity, unfinished (24 atoms, 54 k-points, 2-point q-mesh, spin-polarised): 20 h on 60 vCPUs (Intel Xeon).", "Together these used 1201 vCPU-hours."]}}